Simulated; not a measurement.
{"formula": "Pb2MnAlS5", "space_group": "Cmc2_1", "property": "Bader charges", "method": {"name": "r²SCAN, with Bader's analysis of the density", "program": "our DFT code", "known_error": "In our tests on over 100 crystals, our DFT code's and VASP's mean charges of an element differed by 0.01 e in the median, and by about 0.3 e at most, in perchlorates, where our DFT code's match a calculation with all the electrons."}, "notes": ["Sites are numbered by element in the order of the structure's list, and are given only where an element's atoms differ by 0.05 e or more.", "A Bader charge is not an oxidation state: in a salt it's usually smaller, and in an alloy it also counts how the atoms share the space.", "Our own script averages the atoms' charges, and gives any maximum of the density on a bond between two like atoms of a non-metal or metalloid to those atoms.", "The values leave out spin–orbit coupling.", "The remaining notes are on the crystal's structure and ground state.", "Without spin–orbit coupling, the gap in r²SCAN of a compound of Pb, Bi or Po can be far wider than the real one, as it is in PbTe and Bi₂Te₃.", "r²SCAN can choose the wrong magnetic order, or give one to a crystal that really has none."], "caution": "The crystal's structure or ground state is in some doubt; see the notes after the results.", "values": {"mean_charges_e": {"Pb": 1.11, "Mn": 1.32, "Al": 2.34, "S": -1.18}, "charges_of_unlike_sites_e": {"S1": -1.49, "S2": -0.95, "S3": -1.17, "S4": -1.03, "S5": -1.25}, "mean_basin_volumes_Å3": {"Pb": 24.2, "Mn": 11.0, "Al": 5.1, "S": 27.8}}, "structure": {"cell": {"a": 3.682, "b": 18.029, "c": 12.267}, "sites": [["Pb", "4a", 0, 0.1137, 0], ["Pb", "4a", 0, 0.1166, 0.3484], ["Mn", "4a", 0, 0.2146, 0.7247], ["Al", "4a", 0, 0.4379, 0.1473], ["S", "4a", 0, 0.0408, 0.7507], ["S", "4a", 0, 0.2827, 0.3518], ["S", "4a", 0, 0.3151, 0.1021], ["S", "4a", 0, 0.3511, 0.6888], ["S", "4a", 0, 0.4961, 0.9874]], "relaxed_in": "r²SCAN", "starting_structure": "a calculated one from the Alexandria database"}, "ground_state": {"method": "r²SCAN", "program": "our DFT code", "energy_above_hull_meV_per_atom": 35, "magnetic_order": "antiferromagnetic"}, "notes_on_the_results": {"notes": ["The remaining notes are on the crystal's structure and ground state.", "The ground state's band edges weren't searched for again with spin–orbit coupling, so its gap with that may be too wide."]}, "run_times": {"this_property": ["Our DFT code, r²SCAN single point with Bader charges (36 atoms, 120 k-points, spin-polarised): 3.8 min on 16 vCPUs (Intel Xeon)."]}}